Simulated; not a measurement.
{"formula": "Ti4O7", "space_group": "C2/m", "property": "refractive index and optical absorption", "method": {"name": "r²SCAN+U by independent particles, moved to HSE06's gap, without excitons, local fields, phonons or spin–orbit coupling", "program": "dft", "known_error": "We have no test on magnets, and in our tests on 54 other crystals with direct gaps over 1.2 eV, it missed the refractive index measured below the gap by 3% on average."}, "notes": ["In a magnet one shift for all transitions is crude, and those within an ion's own shell, which colour many such crystals, are missing.", "HSE06 can hold up moments and open a false gap in a compound that is really a metal, as many with one d electron or a mixed valence are.", "The onsets share the error of HSE06's gap. In our tests on seven magnetic oxides of Ti or V, HSE06's gap was 0.9 to 2.2 eV wider than the measured one.", "Coordinates of k are in the reciprocal axes of the conventional cell.", "The remaining notes are on the crystal's structure and ground state.", "r²SCAN+U can choose the wrong magnetic order, or give one to a crystal that really has none.", "A U can give moments to a compound with one d electron that really has none, as it does the metal SrVO₃, and VO₂, whose ions really pair."], "values": {"refractive_index_at_long_wavelengths": 2.12, "electronic_permittivity": 4.48, "refractive_index_at_589_nm": 2.27, "refractive_index_at_589_nm_by_polarisation": {"at 39° from a": 2.2, "along b": 2.27, "at 48° from c": 2.32}, "birefringence_at_long_wavelengths": 0.023, "birefringence_at_589_nm": 0.119, "abbe_number": null, "onset_of_direct_absorption_at_1_per_μm_eV": 2.36, "onset_above_band_gap_eV": 0.14, "onset_of_direct_absorption_at_10_per_μm_eV": 4.12, "direct_absorption_at_589_nm_per_μm": 0, "efficiency_of_an_ideal_solar_cell_0.5_μm_thick_by_direct_absorption_percent": 14.3}, "structure": {"cell": {"a": 6.264, "b": 8.854, "c": 5.105, "beta": 99.63}, "sites": [["Ti", "4g", 0, 0.313, 0], ["Ti", "4i", 0.2576, 0, 0.392], ["O", "2c", 0, 0, 0.5], ["O", "4i", 0.4313, 0, 0.7355], ["O", "8j", 0.2308, 0.1732, 0.1913]], "relaxed_in": "r²SCAN+U (U = 1.4 eV on Ti)", "starting_structure": "a calculated one from the Alexandria database"}, "ground_state": {"method": "r²SCAN+U", "program": "dft", "energy_above_hull_meV_per_atom": 43, "magnetic_order": "antiferromagnetic"}, "notes_on_the_results": {"notes": ["Every transition is moved up by 0.85 eV, which makes the least direct gap 2.34 eV, as in HSE06. The band gap in HSE06 is 2.23 eV, and without phonons nothing is absorbed between the two.", "The transition across r²SCAN+U's least direct gap, at a point near k = (0.48, 0, −0.13), is forbidden or nearly so: its Kane energy 2|p|²/m is under 0.01 eV. No transition at that point up to 3.0 eV higher has a mean Kane energy of 1 eV.", "Some polarisation reaches 1 per μm at 2.34 eV, and at 2.49 eV all of them do, a spread of 0.15 eV. The first polarisation lies at 49° from a and the last at 39° from a, 88° apart.", "Up to 9 eV, the mean ε₂, smoothed by 0.1 eV, has peaks of 1.4 at 2.5 eV, 1.0 at 4.1 eV, 5.2 at 5.8 eV and 6.6 at 8.0 eV.", "The mean index rises by 0.0111 from 656 to 486 nm, for an Abbe number of 114.2, which doesn't count, since the crystal absorbs at or near those wavelengths.", "Sunlight (AM1.5G) offers 10.2 mA/cm² above the band gap of 2.23 eV, of which a film 500 nm thick on a mirror, with no reflection at its front, absorbs 8.1 by direct transitions. With only the radiative loss of a perfect absorber with that gap, a film's efficiency would be 14.3%.", "The remaining notes are on the crystal's structure and ground state.", "Another structure of this formula, one from the Materials Project in space group P1, lies 39 meV per atom below the crystal."]}, "run_times": {"this_property": ["HSE06 single point with band energies (11 atoms, 48 k-points, bands at 7 k-points, spin-polarised): 31 s on 16 vCPUs (AMD EPYC).", "r²SCAN+U single point with independent-particle optics (11 atoms, 288 k-points, 97 bands, k·p interpolation between the k-points, spin-polarised): 66 s on 16 vCPUs (AMD EPYC).", "r²SCAN+U single point with independent-particle optics (11 atoms, 288 k-points, 1 k-point for the optics, 35 empty bands, spin-polarised): 36 s on 16 vCPUs (AMD EPYC).", "Together these used 35 vCPU-minutes."]}}